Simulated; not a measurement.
{"film": "amorphous In–Ga–Zn oxide (In:Ga:Zn = 1:4:1)", "defect": "one H in an oxygen vacancy", "method": "Plane-wave PAW DFT in VASP 6.6.1, with the potentials In_d, Ga_d_GW, Zn, O and H, at 450 eV, in a periodic amorphous cell of about 72 metal atoms, made self-consistent at the one k-point (¼, ¼, ¼). Each run begins with a rough one in PBEsol, which in a charged cell gives a BRMIX warning, as it starts from neutral atoms. Every run is a single point at a structure that r²SCAN relaxed in our DFT code, in a cell that a learned potential had quenched. A defect's structure is a minimum from a search about one site. It needn't be the lowest there, nor its charge the stable one. The cell has one defect for about 100 O, and a uniform background cancels any charge. Its O are matched to the perfect film's by the least movement, which also names any vacant site, and a distance from the defect is from the nearest of that site and its H. r²SCAN and LAK are meta-GGAs, and HSE06 is a screened hybrid. A shift is a core electron's binding energy, as XPS sees it, less its element's mean in the perfect cell. An initial-state shift has no hole, and is that of the depth of r²SCAN's 1s level, for the metals too. A shift with the hole comes from the cost in total energy of taking an electron from one atom's O 1s, In 3d, Ga 2p or Zn 2p shell and out of the cell, while the valence electrons relax, without spin, and the atoms and the other core electrons are held. That cost less the 1s level's depth is set against its mean over eight O, or two atoms of that metal, drawn at random from the perfect cell, and the difference is added to the initial-state shift. A defect's cell is aligned with the perfect one on the levels of the half of the atoms that lie furthest from the defect. The atoms described are any hydroxyl's O, the nearest metal to any H on metal and, where electrons are trapped, the nearby metal or pair of metals whose spheres gain most s electrons in r²SCAN. Beside an H, those must also match the metals that hold the electrons in our DFT code. If that leaves no O or no metal, the most changed one is added, which is that within 4 Å whose 1s level the defect moves most, up or down. In, Ga and Zn count as bonded to O within 2.65, 2.35 and 2.5 Å, and to H within 2.45, 2.2 and 2.25, and H to O within 1.3.", "film's_making": "The film is modelled by 8 cubic, periodic and stoichiometric cells of 174 atoms, with no surface and no hydrogen of their own. A learned potential cooled each from a melt, at 10 K/ps from 1,900 to 700 K, at no pressure. r²SCAN relaxed the cells to zero pressure, though a cube keeps a shear stress of about 1 GPa, and aged them: it put a vacancy (neutral, and +2) or a proton at each O, or a hydride beside each metal atom, relaxed, undid that and relaxed again, and kept any form that was over 0.04 eV lower with no O–O or metal–metal bond. A wider search can still find lower ones. A sputtered or ALD film isn't made so, and its structure may differ.", "known_errors": "An initial-state shift can have the wrong sign beside a defect: in our first 450 or so defects, r²SCAN's hole added 0.4 to 1.0 eV at a hydroxyl, and took 0.3 to 1.0 eV from a metal with trapped electrons, 0.2 ± 0.1 from a hydride's metal and 0.1 ± 0.2 from an O beside a vacancy. Beside a charged defect that was alone, with no free carriers, the shifts would be roughly 0.2 eV higher for each positive charge and lower for each negative one, which can be 100% of them, and that isn't added. The few drawn atoms leave the zero of the shifts with a hole unsure by about 0.04 eV, or 8% of a shift of 0.5 eV. In five defects' cells, a cutoff of 600 eV or four k-points moved r²SCAN's shifts by at most 0.01 eV, or 2% of their mean size. Between gases, such shifts were within about 5% of those of PySCF with all electrons, though each metal had only two or three gases. No larger cell was tried, and no second code has repeated a film.", "lab_check": "Against hydroxyls' measured O 1s shifts in eight crystalline hydroxides and oxyhydroxides, r²SCAN's were 14% (0.16 eV) off on average, mostly too small, which passes our bar of 25%. LAK's and HSE06's were 12% off. In amorphous InGaZnO₄, ZnGa₂O₄ and ZnAl₂O₄, seven separations of O 1s from a metal's line, less the same in that metal's own oxide, were 92% (0.23 eV) off in r²SCAN, which misses that bar, though the sources themselves scatter by 0.1 to 0.3 eV. The shifts of metal–metal bonds in GaSe and InSe had the right sign and were 33% too small, but are too few for a test. No shift at a vacancy or a hydride was checked.", "series": "XPS shifts: single H atoms in oxygen vacancies in amorphous In–Ga–Zn oxide (In:Ga:Zn = 1:4:1)", "cell": {"name": "cell 3, site 107", "atoms_with_no_defect": "In12 Ga48 Zn12 O102", "side_Å": 12.95, "film's_density_g/cm³": 5.53}, "charge": "−1", "hydrogen_is": "H on metal", "metals_about_the_vacant_site_in_the_perfect_film": "Ga3", "atoms_within_4_Å_of_the_defect_or_described_below,_by_their_numbers_in_this_cell,_xyz_in_Å": "the vacant site: -0.66 -1.00 -0.67; H 173: 0.00 0.00 0.00; Ga 55: 0.03 -0.81 1.30; Ga 23: 0.01 -1.03 -2.11; Ga 40: -2.23 -1.20 -1.21; O 112: 1.63 -1.61 -1.17; O 91: -0.36 2.51 -0.26; O 78: -1.29 0.07 2.27; O 74: 0.10 0.77 -2.55; O 129: -2.88 -2.22 0.19; O 170: -2.89 0.55 -0.59; Ga 52: 1.47 2.31 0.04; O 135: 1.62 -0.78 2.11; O 103: -0.30 -2.66 1.53; O 125: 2.67 1.21 -0.86; O 130: 1.51 2.15 1.90; Ga 50: 3.11 -0.57 -0.72; In 4: -2.58 1.42 1.41; O 171: -0.01 -1.93 -3.75; In 11: -1.35 2.14 -2.18; O 89: -3.21 -1.63 -2.74; Ga 37: -1.99 -3.38 1.33; Ga 45: 1.76 -3.44 -0.98; O 108: 0.30 -4.16 -1.76; Zn 68: 2.07 0.71 3.25", "about_this_form": ["Its H is bonded as at charge +1, and metals nearby trap the two further electrons. Except in Ga-rich films with no In, such forms nearly always lie over their site's form at +1 in HSE06, even with the Fermi level at the conduction edge."], "atoms": [{"line": "O 1s of atom 135", "is": "the most changed O within 4 Å", "neighbours_(and_how_many_O_each_metal_has)": "Ga at 1.78 Å (3 O), Ga at 1.88 Å (5 O), Zn at 1.93 Å (5 O)", "from_the_defect_Å": 2.77, "in_the_perfect_film": "Ga at 1.80 Å (4 O), Zn at 1.97 Å (5 O), Ga at 1.98 Å (5 O)", "moved_from_there_Å": 0.45, "initial-state_shift_in_r²SCAN_eV": -0.96, "of_which_the_change_from_the_perfect_film_eV": -0.46, "shift_with_the_hole_eV": {"r²SCAN": -0.79, "LAK": -0.81, "HSE06": -0.82}}, {"line": "Ga 2p of atom 55", "is": "the nearest metal to an H on metal", "neighbours": "O at 1.78, 1.86 and 1.89 Å; H at 1.53 Å; nearest metal Zn at 3.21 Å", "from_the_defect_Å": 1.53, "in_the_perfect_film": "O at 1.80, 1.85, 1.85 and 1.88 Å; nearest metal Ga at 3.17 Å", "moved_from_there_Å": 0.33, "initial-state_shift_in_r²SCAN_eV": -0.4, "of_which_the_change_from_the_perfect_film_eV": -0.4, "shift_with_the_hole_eV": {"r²SCAN": -0.51, "LAK": -0.53, "HSE06": -0.56}}, {"line": "Ga 2p of atom 40", "is": "a metal with a share of the trapped electrons", "neighbours": "O at 1.85, 1.87 and 1.97 Å; nearest metal Ga at 2.42 Å", "from_the_defect_Å": 1.68, "in_the_perfect_film": "O at 1.81, 1.82, 1.86 and 1.87 Å; nearest metal Ga at 3.11 Å", "moved_from_there_Å": 0.4, "s_electrons_gained_in_r²SCAN": 0.12, "initial-state_shift_in_r²SCAN_eV": -0.31, "of_which_the_change_from_the_perfect_film_eV": -0.19, "shift_with_the_hole_eV": {"r²SCAN": -0.71, "LAK": -0.74, "HSE06": -0.76}}, {"line": "Ga 2p of atom 23", "is": "a metal with a share of the trapped electrons", "neighbours": "O at 1.85, 1.87 and 1.96 Å; nearest metal Ga at 2.42 Å", "from_the_defect_Å": 1.59, "in_the_perfect_film": "O at 1.81, 1.84, 1.87 and 1.92 Å; nearest metal Zn at 3.04 Å", "moved_from_there_Å": 0.5, "s_electrons_gained_in_r²SCAN": 0.09, "initial-state_shift_in_r²SCAN_eV": -0.36, "of_which_the_change_from_the_perfect_film_eV": -0.2, "shift_with_the_hole_eV": {"r²SCAN": -0.75, "LAK": -0.79, "HSE06": -0.82}}], "other_atoms_within_4_Å": {"columns": "the atom (and its neighbours), its distance from the defect in Å, its initial-state shift in r²SCAN, and the change in that from the perfect film, in eV", "rows": ["O 112 (Ga3) 2.43 0.41 0.03", "O 91 (InGa2) 2.55 -0.01 -0.07", "O 78 (InGa2) 2.61 0.03 -0.18", "O 74 (InGaZn) 2.67 -0.68 -0.14", "O 129 (InGa2) 2.67 -0.08 0.01", "O 170 (InGa2) 2.71 0.27 0.03", "Ga 52 (4 O) 2.73 0.01 -0.02", "O 103 (Ga3) 2.77 0.30 0.12", "O 125 (Ga2Zn) 3.06 -0.01 -0.05", "O 130 (Ga2Zn) 3.24 -0.03 -0.08", "Ga 50 (4 O) 3.24 0.18 0.08", "In 4 (5 O) 3.27 0.13 0.09", "O 171 (InGa2) 3.28 -0.60 -0.25", "In 11 (5 O) 3.34 -0.12 0.03", "O 89 (In2Ga) 3.35 -0.47 -0.38", "Ga 37 (4 O) 3.38 0.07 0.01", "Ga 45 (4 O) 3.45 -0.14 0.01", "O 108 (InGaZn) 3.48 -0.27 0.00", "Zn 68 (5 O) 3.92 -0.48 -0.15"]}, "initial-state_shifts_in_r²SCAN_of_the_cell's_101_O": {"mean_change_from_the_perfect_film_of_the_13_within_4_Å_eV": -0.11, "greatest_eV": {"here": 0.9, "at_the_same_sites_in_the_perfect_film": 0.74}, "number_over_+0.8_eV": {"here": 1, "at_the_same_sites_in_the_perfect_film": 0}}, "rough_addition_to_the_shifts_beside_the_defect_if_it_were_alone,_with_no_background_or_free_carriers,_as_a_point_charge_in_the_film's_calculated_static_permittivity_eV": -0.22, "mean_seconds_for_one_hole_on_16_vCPUs,_with_the_last_two_starting_from_r²SCAN's_orbitals": {"the start in PBEsol": 328, "r²SCAN": 561, "LAK": 520, "HSE06": 2981}, "run_times": ["r²SCAN ground state, with core levels and field gradients, in VASP, 2 runs (174 atoms): 713 to 761 s each on 16 vCPUs (AMD EPYC, Intel Xeon).", "single points with a core hole in r²SCAN, then LAK, then HSE06, in VASP, 4 runs (174 atoms): 3,355 to 5,651 s each on 16 vCPUs (AMD EPYC, Intel Xeon).", "LAK ground state, with core levels and field gradients, in VASP (174 atoms): 999 s on 16 vCPUs (AMD EPYC).", "HSE06 ground state, with core levels and field gradients, in VASP (174 atoms): 3,945 s on 16 vCPUs (AMD EPYC)."]}